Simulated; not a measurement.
{"formula": "Sb2S3", "space_group": "R-3m", "property": "dielectric response", "method": {"name": "r²SCAN perturbation theory for the field, and r²SCAN+rVV10 finite displacements for the vibrations, at 0 K", "program": "dft", "known_error": "In our tests against measurements, in r²SCAN, electronic permittivities of main-group and closed-shell compounds were typically 4% too high (65 crystals), and static ones over 40 were from 6 to 130% too high, the largest worst (8, mostly measured at room temperature)."}, "notes": ["In our tests on crystals that have gaps under 1.5 eV and no Pb or Bi, the electronic permittivity was up to 40% off.", "The indices and the reflectance, at normal incidence, hold well below the gap and above the vibrations, and the polarisability is by Clausius and Mossotti's relation. A single permittivity is a mean over directions, and the single index and the reflectance follow from the mean electronic permittivity. The principal indices are listed lowest first, and the birefringence is their spread.", "Tensors have x along a and y in the plane of a and b, and a Born tensor is that of the atom at its site's listed position, with a row for each direction of the field. An element's sites are numbered in the structure's order.", "The listed frequencies are harmonic, at Γ and transverse, with each degenerate set given once. Stability away from Γ wasn't calculated.", "The values leave out spin–orbit coupling.", "The remaining notes are on the crystal's structure and ground state.", "Without spin–orbit coupling, a narrow gap in r²SCAN+rVV10 of a compound of Sb, Te, Hg or Tl can be too wide as well as too narrow."], "caution": "Some of these results are doubtful; see the notes after them.", "values": {"static_permittivity": 148, "electronic_permittivity": 15.8, "ionic_permittivity": 132, "refractive_index": 3.98, "principal_refractive_indices": [3.096, 4.353, 4.353], "birefringence": 1.257, "reflectance_below_the_gap": 0.358, "electronic_polarisability_Å3_per_formula_unit": 24.2, "static_permittivity_tensor": [[216, 0, 0], [0, 216, 0], [0, 0, 11.7]], "electronic_permittivity_tensor": [[18.9, 0, 0], [0, 18.9, 0], [0, 0, 9.58]], "born_charges_e": [{"site": "Sb", "mean": 5.44, "tensor": [[7.1, 0, 0], [0, 7.1, 0], [0, 0, 2.11]]}, {"site": "S1", "mean": -3.91, "tensor": [[-4.64, 0, 0], [0, -4.64, 0], [0, 0, -2.44]]}, {"site": "S2", "mean": -3.48, "tensor": [[-4.78, 0, 0], [0, -4.78, 0], [0, 0, -0.89]]}], "infrared_active_frequencies_cm-1": [77, 217, 238, 262], "permittivity_that_each_adds": [131, 0.13, 0.54, 0.15], "other_optical_frequencies_cm-1": [51, 106, 197, 291], "highest_polar_longitudinal_frequency_cm-1": 275}, "measured": ["Measured on Sb2S3 (orthorhombic, Pnma): electronic permittivity 7.2 (in the basal plane).", "Measured on Sb2S3 (phase not stated): electronic permittivity 9.5 (single crystal, along c, 90 K, far-infrared reflectivity).", "Measured on Sb2S3 (Pnma): electronic permittivity 7.2 (in the basal plane, 320 K, infrared reflectance).", "Measured on Sb2S3 (amorphous): refractive index 3.148 (at 633 nm, ellipsometry).", "Measured on Sb2S3 (Pnma): refractive index 3.308 (at 1550 nm, crystalline state, ellipsometry).", "Measured on Sb2S3 (amorphous): refractive index 2.943 (at 800 nm, ellipsometry).", "Measured on Sb2S3 (stibnite, Pnma): size of the birefringence 0.37 (single crystal, at 431 nm, difference of two measured principal indices).", "Measured on Sb2S3 (stibnite, Pnma): size of the birefringence 0.61 (single crystal, at 610 nm, difference of two measured principal indices).", "Measured on Sb2S3 (stibnite, Pnma): static permittivity 180 (along c, 298 K, eps33, at 1 kHz).", "Measured on Sb2S3 (Pnma): static permittivity 15 (in the basal plane).", "Measured on Sb2S3 (stibnite, Pnma): static permittivity 180 (along c, 298 K, at 1 kHz)."], "structure": {"cell": {"a": 3.891, "c": 27.869}, "sites": [["Sb", "6c", 0, 0, 0.3983], ["S", "3a", 0, 0, 0], ["S", "6c", 0, 0, 0.2172]], "relaxed_in": "r²SCAN+rVV10", "starting_structure": "a calculated one from the Alexandria database"}, "ground_state": {"method": "r²SCAN+rVV10", "program": "dft", "energy_above_hull_meV_per_atom": 76, "magnetic_order": "none"}, "notes_on_the_results": {"notes": ["The least direct gap is only 0.54 eV in r²SCAN+rVV10, whose gaps are usually too narrow, so the electronic permittivity and the figures that grow with it may be too large. In our tests r²SCAN's ε∞ was 7% above measurement in GaAs, but 29% in Cu₂O, whose band edge has d states.", "Of the 132 that the ions add to the mean permittivity, 131 comes from the vibration at 77 cm⁻¹ (kinetic energy 72% S and 28% Sb). The polar vibrations' mean frequency, weighted by what each adds and taken over inverse squares, is 77 cm⁻¹.", "The lowest optical vibration's kinetic energy is 93% Sb, and the highest one's 77% S and 23% Sb.", "The structure's symmetry forbids piezoelectricity.", "The remaining notes are on the crystal's structure and ground state.", "The crystal lies 76 meV per atom above another structure of this formula, one from the Materials Project in space group Pnma, whose strongest bonds, judged by their lengths, form chains."]}, "run_times": {"this_property": ["r²SCAN+rVV10 finite-difference Γ-point phonons with their ground state, 2 runs (5 atoms): 20 s (432 k-points) and 24 s (1,350 k-points) on 16 vCPUs.", "r²SCAN DFPT permittivity and Born charges with their ground state (5 atoms, 432 k-points, further k-points of its own for the field's response): 28 s on 16 vCPUs (AMD EPYC).", "Together these used 19 vCPU-minutes."]}}